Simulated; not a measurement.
{"fragment": "CH3", "formula": "CH3", "covered_by": "CO*, 4 in the cell, or 3.6 a nm²", "face": "CoSi₂(111)", "about": "Part of a network of reactions for the thermal atomic layer deposition of CoSi2 on itself. The slab was cut from the crystal at rev-vdW-DF2's lattice (a = 5.349 Å), and is 10.7 Å thick, with its lowest 50% of atoms held and Si outermost. In rev-vdW-DF2 it had the lowest surface energy of 18 endings of 9 low-index faces that aren't polar, each in its smallest cell, at chemical potentials midway between those of the film's equilibria with its two neighbouring solids. In rev-vdW-DF2's tests of this slab with Cl, CO and an adatom, a finer k-mesh than the energies' moved an energy of adsorption by up to 0.02 eV (1.6%), a wider cell (where the site was the same) by 0.01 eV (1.2%), and more held layers by 0.09 eV (7.5%), where the percentages are of those energies' mean size.", "method": "Plane-wave PAW DFT in our DFT code. rev-vdW-DF2 made the structures and vibrations, from starts that learned potentials proposed, and r²SCAN+rVV10, optB88-vdW and RPBE are single points on those structures. optB88-vdW is close kin to rev-vdW-DF2, so their agreement shows little. RPBE has no dispersion, so it binds large fragments too weakly, to the slab and to each other. A star marks what is adsorbed. Energies are electronic, with no zero-point energy unless they say so. PET-MAD ran with D3 dispersion. The slab is Co36Si72, with its lowest 54 atoms held, in a cell of 1.12 nm² by 27.5 Å, with a dipole correction. Its k-mesh is 2×2 shifted for structures and 3×3 shifted for energies, which are extrapolated from a Gaussian smearing of 0.2 eV. Each energy had a search for lower electronic states. rev-vdW-DF2's also tested for a magnet, and the other methods have spin only where it found one. In a bond or a structure the slab's atoms are marked (s) and the layer's (l), and z is from the slab's highest atom under the layer alone. Atoms count as bonded within 1.22 times the sum of their covalent radii plus 0.1 Å, and hollows of different stacking aren't told apart. Wavenumbers are with the slab held still, so by the reduced mass the stretch of a bond to one of its atoms is too low, by up to about half where that atom is much the lighter. The layer is held still too, so the stretch of a heavy atom's bond to one of its light atoms can be several times too low. The layer's copies are spectators, and whatever the equation names is added to them. Every structure has that same count, which stay whole on the slab but are arranged anew, and its energy is taken against the layer alone, as its own search arranged it, which needn't be the lowest way. What is added can squeeze the spectators into the rest of a small cell, which can cost more than on a wide face at this coverage. Only a metal atom that is added, bare or in a complex, may bond to spectators, and not if one of its ligands is their like. Any other bond to one counts as another species, and so as another step. Whether such a layer would form, or last at a process's temperature, isn't tested here.", "the_layer_alone_in_rev-vdW-DF2": {"copies_by_their_bonds": {"C to 1 Co": 4}}, "known_errors": ["Against 9 binding energies of H, O and small molecules on Ru, Rh and Ir, derived from measurements, the mean absolute error was 0.33 eV (29% of the mean size) in rev-vdW-DF2, 0.49 (43%) in r²SCAN+rVV10, 0.33 (29%) in optB88-vdW and 0.29 (25%) in RPBE. In rev-vdW-DF2, all of them were too strong. RPBE's error is mostly that of NH₃ and two alkanes, which it binds too weakly or not at all. In rev-vdW-DF2, 7 differences between them of over 0.2 eV (0.61 on average) were 25% off, and 100% had the right sign. So rev-vdW-DF2 missed our pass mark (0.2 eV and 25%, with differences under 50% off and 85% right in sign). Trends between faces are barely tested. No measured case had a halogen, a precursor or a large ligand, or was on Mo or a compound.", "That check is of clean faces. Among spectators only two values were checked, water's binding among O on Ru and CO's barrier to burning among O on Rh (with 0.44 of a layer, against the measured 0.5), and the mean absolute error was 0.18 eV (20% of the mean size) in rev-vdW-DF2, 0.33 (37%) in r²SCAN+rVV10, 0.18 (21%) in optB88-vdW and 0.27 (30%) in RPBE. These are too few for a pass.", "A lower arrangement may exist. A fragment that is no step's reactant has seldom had such a start.", "Of 161 random states and tops on covered faces, a search twice as long from another seed found one lower by over 0.1 eV for 29 (18%), by 1.12 eV at most, and only a higher one for 25. It found one for 1 of the 2 that had none.", "In 14 random cases with no spin in the narrower cells, VASP's r²SCAN+rVV10 gave the saddles' heights over their two ends within 0.008 eV of this program's on average (1.0% of their mean size), and 0.04 eV at worst."], "search": "The learned potential PET-MAD relaxed 65 starts, and then 32 changes to the lowest. Another learned potential relaxed the lowest again. DFT relaxed 3 of the proposed structures.", "reaction": "CH3(g) → CH3*", "its_energy_eV": {"covered": {"rev-vdW-DF2": -2.48, "r²SCAN+rVV10": -2.39, "optB88-vdW": -2.47, "RPBE": -1.92, "range": "0.56 eV, 24% of their mean size (0.09 eV without RPBE)", "signs": "agree"}, "clean": {"rev-vdW-DF2": -2.35, "r²SCAN+rVV10": -2.34, "optB88-vdW": -2.32, "RPBE": -1.9}}, "rise_from_the_clean_face_eV": {"rev-vdW-DF2": -0.13, "r²SCAN+rVV10": -0.05, "optB88-vdW": -0.15, "RPBE": -0.02, "range": "0.13 eV, of values near zero (0.10 eV without RPBE)", "signs": "too near zero to tell"}, "in_rev-vdW-DF2": {"bonded": "C to 1 Si", "bonded_on_the_clean_face": "C to 1 Si", "bonds_to_the_slab_Å": {"C1–Si(s)": [1.9]}, "own_bonds_Å": {"C1–H2": 1.1, "C1–H3": 1.1, "C1–H4": 1.1}, "bader_charge_e": -0.6, "bader_charges_e": {"C1": -0.68, "H2": 0.02, "H3": 0.03, "H4": 0.03}, "work_function_eV": {"the_layer_alone": 5.38, "with_it": 5.3}, "to_the_nearest_spectators_Å": ["H2–C(l) 2.87", "C1–C(l) 2.96", "H3–O(l) 3.59"], "structure_Å": "C1 0.00 0.00 2.08; H2 -0.94 -0.56 2.21; H3 0.81 -0.57 2.56; H4 -0.10 0.98 2.57; Si(s) 0.29 0.19 0.21; C(l) -3.37 -1.88 1.44; C(l) 2.47 1.48 1.40; O(l) 4.14 -1.92 2.62"}, "run_times": ["a search for a fragment's layers with the learned potential PET-MAD (144 atoms): 5,457 s on 16 vCPUs (AMD EPYC).", "anneals by molecular dynamics, and relaxations with a learned potential, and not DFT (116 atoms): 148 s on one shared H100.", "relaxations with a learned potential, and not DFT, 2 runs (116 to 120 atoms): 1 s each on one shared H100.", "rev-vdW-DF2 relaxation of a slab in our DFT code, 7 runs (116 to 120 atoms): 58 to 164 s each on 16 vCPUs (AMD EPYC, Intel Xeon).", "rev-vdW-DF2 single point on a slab in our DFT code, with a search for lower electronic states, 3 runs (116 to 120 atoms): 50 to 790 s each on 16 vCPUs (AMD EPYC, Intel Xeon).", "a search for a fragment's poses with the learned potential PET-MAD (112 atoms): 199 s on 16 vCPUs (AMD EPYC).", "a search for a fragment's poses among spectators with the learned potential PET-MAD (120 atoms): 333 s on 16 vCPUs (AMD EPYC).", "r²SCAN+rVV10 single point on a slab in our DFT code, with a search for lower electronic states, 2 runs (116 to 120 atoms): 185 to 226 s each on 16 vCPUs (AMD EPYC).", "optB88-vdW single point on a slab in our DFT code, with a search for lower electronic states, 2 runs (116 to 120 atoms): 78 to 213 s each on 16 vCPUs (AMD EPYC, Intel Xeon).", "RPBE single point on a slab in our DFT code, with a search for lower electronic states, 2 runs (116 to 120 atoms): 37 to 49 s each on 16 vCPUs (AMD EPYC).", "rev-vdW-DF2 force constants of an adsorbate by finite differences in our DFT code (120 atoms): 1,314 s on 16 vCPUs (Intel Xeon)."]}